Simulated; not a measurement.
{"formula": "AgUBr6", "space_group": "P-31m", "property": "band gap", "method": {"name": "HSE06, without phonons or spin–orbit coupling", "program": "dft", "known_error": "We have no test on such magnets, and in our tests on four magnetic dioxides of actinides HSE06 missed the measured gap by 0.3 eV on average."}, "notes": ["Spin–orbit coupling, which is left out, splits a partly filled f shell, and may change this gap markedly.", "The remaining notes are on the crystal's structure and ground state.", "A partly filled 5f shell has several states in r²SCAN, and a calculation can end in one that is up to 0.1 eV per atom above the lowest, with another gap and another ranking of the magnetic orders.", "The ground state's moments on uranium are the spins alone, without the orbital moments that spin–orbit coupling brings. The real moments on uranium, and their order, may be quite different, or they may vanish.", "r²SCAN puts the filled 5f levels of uranium too high and the empty ones too low, so the real gap may be much wider than r²SCAN's, as it was by 1.5 to 2 eV in our tests of three dioxides.", "r²SCAN+rVV10 can choose the wrong magnetic order, or give one to a crystal that really has none."], "caution": "The crystal's structure or ground state is in some doubt; see the notes after the results.", "structure": {"cell": {"a": 6.693, "c": 6.749}, "sites": [["Ag", "1a", 0, 0, 0], ["U", "1b", 0, 0, 0.5], ["Br", "6k", 0.3275, 0, 0.2666]], "relaxed_in": "r²SCAN+rVV10", "starting_structure": "a guess, made by putting other elements into another crystal's structure, and relaxing or resizing it with learned potentials"}, "values": {"band_gap_eV": 2.24, "gap_type": "direct", "valence_top_at": "M", "conduction_bottom_at": "M", "least_direct_gap_eV": 2.24, "band_gap_with_spin_orbit_eV": null}, "ground_state": {"method": "r²SCAN+rVV10", "program": "dft", "energy_above_hull_meV_per_atom": 5, "band_gap_eV": 1.29, "band_gap_with_spin_orbit_eV": 1.18, "magnetic_order": "ferromagnetic", "kind_of_order_is_decided_in_this_method": false}, "notes_on_the_results": {"notes": ["Both edges belong to the majority spin.", "HSE06 with spin–orbit coupling isn't set up here for magnets. The change that the coupling makes in r²SCAN+rVV10 would leave a gap of 2.13 eV, but what it does to this partly filled shell there needn't hold in HSE06.", "The remaining notes are on the crystal's structure and ground state.", "The crystal's relaxation began in space group C2 with 8 atoms in the primitive cell, and ended within 0.03 Å of the higher symmetry of space group P-31m.", "The crystal lies 5 meV per atom above another structure of this formula, one from Alexandria in space group C2/m.", "The magnetic order is undecided, since the lowest states are too close to rank with confidence."]}, "run_times": {"this_property": ["HSE06 single point with band energies, 2 runs (8 atoms, 3×3×3 k-mesh, bands at 8 k-points, spin-polarised): 2.5 to 3.5 min each on 16 vCPUs (Intel Xeon).", "PBEsol+U single point, 2 runs (8 atoms, 12 k-points, spin-polarised): 10 to 11 s each on 4 vCPUs (Intel Xeon).", "PBEsol+U search for the lowest filling of the orbitals (8 atoms, 12 k-points, spin-polarised, light settings): 1.9 min on 4 vCPUs (Intel Xeon).", "Together these used 1.8 vCPU-hours."]}}